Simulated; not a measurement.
{"formula": "Y6RhTe2", "space_group": "Pnma", "property": "surface energy and work function", "of": {"face": "(1 0 1)", "termination": "Y, with half a plane of Y at 1.30 Å, Rh at 1.89 Å, Y at 2.25 Å, Te at 2.42 Å and Y at 2.72 Å beneath it as cut"}, "method": {"name": "r²SCAN+rVV10 on a slab", "program": "dft", "known_error": "In our r²SCAN tests on four faces of Fe and Ni, work functions were 0.25 to 1.0 eV too low, and Fe's mean surface energy matched measurement; other magnets' are untested."}, "notes": ["The slab was started in the crystal's magnetic order, and no other was tried at the face.", "The surface stress is rough: in our test on one face of a metal, it went from 0.8 to 1.9 N/m with the mesh and the thickness.", "The cut isn't flat, but goes round some atoms.", "The cut breaks 12.2 Y–Te (3.05 to 3.31 Å), 8.1 Y–Y (3.53 to 3.89 Å) and 4.1 Y–Rh (3.09 Å) bonds per nm², for the two new faces together.", "The slab is bare and stoichiometric. A learned potential (PET-OMat) chose its cut and starting positions, from which r²SCAN+rVV10 relaxed it, with its middle held. A reconstruction may have been missed, and no other thickness was tried.", "The values leave out spin–orbit coupling."], "caution": "The crystal's structure or ground state is in some doubt; see the notes after the results.", "values": {"surface_energy_J_per_m2": 1.08, "work_function_eV": 3.19, "tensile_surface_stress_averaged_over_directions_N_per_m": 0.5, "outer_atoms_move_out_from_slab_middle_A": {"Y": -0.32}}, "structure": {"cell": {"a": 21.718, "b": 4.01, "c": 11.499}, "sites": [["Y", "4c", 0.0045, 0.25, 0.1161], ["Y", "4c", 0.1096, 0.25, 0.8023], ["Y", "4c", 0.1525, 0.25, 0.5266], ["Y", "4c", 0.2645, 0.25, 0.2379], ["Y", "4c", 0.3569, 0.25, 0.5602], ["Y", "4c", 0.4766, 0.25, 0.8814], ["Rh", "4c", 0.4271, 0.25, 0.1333], ["Te", "4c", 0.1247, 0.25, 0.2634], ["Te", "4c", 0.2383, 0.25, 0.9545]], "relaxed_in": "r²SCAN+rVV10", "starting_structure": "a calculated one from the Materials Project", "slab": {"atoms": 72, "thickness_A": 20.3, "surface_cell": {"a": 4.01, "b": 24.57, "gamma": 90.0}}}, "ground_state": {"method": "r²SCAN+rVV10", "program": "dft", "energy_above_hull_meV_per_atom": 4, "magnetic_order": "ferromagnetic", "kind_of_order_is_decided_in_this_method": false}, "notes_on_the_results": {"notes": ["Another cut of this face gives 1.08 J/m².", "The remaining notes are on the crystal's structure and ground state.", "Learned potentials relaxed some other structures of this formula and put them higher, and DFT didn't calculate them, so one may still be lower.", "The magnetic order is undecided, since a rougher run with opposed spins, which are slight within the atomic spheres, ended near or below parallel spins and wasn't followed up. DFT often gives a metal weak moments that the real one lacks, so this one's may not be real."]}, "run_times": {"this_property": ["The learned potential PET-OMat, first guess at the structure, which DFT may not use (36 atoms): 16 s on 4 vCPUs (AMD EPYC).", "The learned potential PET-OMat, screening and relaxations of candidate slabs, 4 runs: from 1.7 min (at most 96 atoms, 1 face) to 4.3 min (at most 109 atoms, 6 faces) on 16 vCPUs, summing to 10 min.", "r²SCAN+rVV10 relaxation in a fixed cell, 4 runs (spin-polarised, cell with vacuum): from 4.5 min (36 atoms, 18 k-points, 6 steps) to 21 min (72 atoms, 18 k-points, 8 steps) on 16 vCPUs (AMD EPYC), summing to 49 min.", "r²SCAN+rVV10 single point, 7 runs (spin-polarised): from 4.2 min (36 atoms, 42 k-points, cell with vacuum) to 25 min (72 atoms, 42 k-points, cell with vacuum) on 16 vCPUs, summing to 77 min.", "Together these used 36 vCPU-hours.", "These runs were for 4 cuts of its faces together."]}}